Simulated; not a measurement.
{"formula": "V2Ni9Pd", "space_group": "P4/mmm", "property": "orbital make-up of the electronic states", "method": {"name": "r²SCAN, with Löwdin's projections of the states", "program": "our DFT code", "known_error": "In our tests on 61 crystals, our DFT code and VASP agreed within 0.05 eV on a centre and 1 point on a share nine times in ten, but another choice of orbitals often changes a share by 10 to 60% of itself, and typically moves a centre by 0.1 eV, or by 0.3 for an early metal's d and 0.7 for a metal's p."}, "notes": ["Our DFT code projects the states on free atoms' orbitals, made orthogonal by Löwdin's method, and our own script averages over energy, so counts and shares are approximate.", "A shell's centre is the mean energy of the middle 80% of its filled states, over all its element's atoms, and its marks are the means around their 10% and 90% points. Its count includes its share of the bonds, so a formally empty shell has one too.", "Energies are from the Fermi level, and states are counted down to −12 eV, or −17 for V 3d. A shell may have gaps between its marks, so its centre is a mean and needn't be a level. Weight in a distant band can pull a mark far out, and the centre too.", "Densities of states are of both spins, and are converged to about 5%, except beside narrow peaks and in dips. Those at the Fermi level are averaged over about 0.1 eV, so beside a steep edge they take in its tail.", "The rest of the states lies in shells that aren't named, such as most elements' outer s, or in no orbital, as between the atoms. Most metals' empty p shells aren't projected on, so their neighbours' counts and shares take in part of that weight."], "caution": "The crystal's structure or ground state is in some doubt; see the notes after the results.", "structure": {"cell": {"a": 3.544, "c": 10.611}, "sites": [["V", "2g", 0, 0, 0.3298], ["Ni", "1c", 0.5, 0.5, 0], ["Ni", "2e", 0, 0.5, 0.5], ["Ni", "2h", 0.5, 0.5, 0.339], ["Ni", "4i", 0, 0.5, 0.1779], ["Pd", "1a", 0, 0, 0]], "relaxed_in": "r²SCAN", "starting_structure": "a calculated one from the Alexandria database"}, "values": {"filled_shells": {"V 3d": {"electrons_per_atom": 3.9, "centre_eV": -2.89, "lower_mark_eV": -4.9, "upper_mark_eV": -0.8}, "Ni 3d": {"electrons_per_atom": 8.8, "centre_eV": -2.23, "lower_mark_eV": -4.1, "upper_mark_eV": -0.7}, "Pd 4d": {"electrons_per_atom": 9.4, "centre_eV": -3.39, "lower_mark_eV": -5.2, "upper_mark_eV": -0.8}}, "states_at_the_fermi_level_per_eV_per_atom": 0.5, "mean_states_per_eV_per_atom_in_ranges_from_the_fermi_level": {"−1.5 to 0 eV": 1.6, "−0.3 to 0 eV": 0.66, "0 to 0.3 eV": 0.44, "0 to 1.5 eV": 1.07}, "shares_at_the_fermi_level_percent": {"Ni 3d": 58, "V 3d": 19, "Pd 4d": 9, "the rest": 13}, "states_at_the_fermi_level_per_eV_per_atom_of_its_element": {"V 3d": 0.56, "Ni 3d": 0.39, "Pd 4d": 0.56}}, "ground_state": {"method": "r²SCAN", "program": "our DFT code", "energy_above_hull_meV_per_atom": 34, "magnetic_order": "antiferromagnetic"}, "notes_on_the_results": {"notes": ["Within 1.5 eV of the Fermi level the density of states, per eV and atom and averaged over about 0.1 eV, is highest (2.45) at the lower end of that range. Within 1.5 eV of the Fermi level it is lowest (0.40) at +0.15 eV.", "The remaining notes are on the crystal's structure and ground state.", "Only some starts reach its moments, and DFT often gives such a metal moments that the real one lacks, so this one's may not be real."]}, "run_times": {"this_property": ["Our DFT code, r²SCAN single point with density of states (24 atoms, 200 k-points, 1,330-point k-mesh for the density of states, spin-polarised): 3.4 min on 16 vCPUs (AMD EPYC)."]}}